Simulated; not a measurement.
{"formula": "Sc4ZrRh", "space_group": "C2/m", "property": "plasma frequency and Fermi velocity", "method": {"name": "r²SCAN", "program": "The DFT code and BoltzTraP2 26.3.1", "known_error": "In our tests on 28 metals, its plasma frequencies missed the measured ones by 13% in the median and were mostly too high, most of all in the magnets Fe and FeSn, at 1.7 and 2.6 times the measured."}, "notes": ["BoltzTraP2 interpolated the bands from 3245 irreducible k-points. The sums over the Fermi surface are at 300 K, without spin–orbit coupling. The plasma frequency is Drude's, unscreened. All electrons are taken to have one mean free path λ, which isn't calculated. Correlations that make electrons heavier are left out.", "These are the figures of the magnetic order that is given, and can change much with that order."], "caution": "The crystal's structure or ground state is in some doubt; see the notes after the results.", "structure": {"cell": {"a": 11.007, "b": 3.347, "c": 7.552, "beta": 110.73}, "sites": [["Sc", "4i", 0.331, 0, 0.196], ["Sc", "4i", 0.3664, 0, 0.6352], ["Zr", "2a", 0, 0, 0], ["Rh", "2c", 0, 0, 0.5]], "relaxed_in": "r²SCAN", "starting_structure": "a calculated one from the Alexandria database"}, "values": {"plasma_frequency_eV": 2.81, "rms_fermi_velocity_1e5_m_per_s": 2.8, "resistivity_times_mean_free_path_1e-16_ohm_m2": 18.6, "lowest_plasma_frequency_eV": 2.22, "highest_plasma_frequency_eV": 3.51, "resistivity_times_mean_free_path_along_best_axis_1e-16_ohm_m2": 12.5, "resistivity_times_mean_free_path_along_worst_axis_1e-16_ohm_m2": 27.9, "spin_polarisation_of_current_percent": 11}, "ground_state": {"method": "r²SCAN", "program": "dft", "energy_above_hull_meV_per_atom": 58, "magnetic_order": "ferromagnetic", "kind_of_order_is_decided_in_this_method": false}, "notes_on_the_results": {"notes": ["The plasma frequency is 3.51 eV along b, 2.51 at 11° from [10−1] and 2.22 at 12° from [101], with a root mean square of 2.81.", "The resistivity times λ is 12.5 × 10⁻¹⁶ Ω m² along b, 21.9 at 9° from [10−1] and 27.9 at 13° from [101], with a harmonic mean of 18.6.", "The mean plasma frequency is 2.09 eV for the majority spin and 1.87 eV for the minority spin, which add in squares. In these sums the two spins have 0.46 and 0.37 states per eV and atom, with root-mean-square velocities of 2.80 and 2.80 × 10⁵ m/s. With one relaxation time, the current's spin polarisation is 11%, in favour of the majority spin.", "The remaining notes are on the crystal's structure and ground state.", "The magnetic order is undecided, since the lowest states are too close to rank with confidence. DFT often gives a metal weak moments that the real one lacks, so this one's may not be real."]}, "run_times": {"this_property": ["r²SCAN single point with band energies, 10 runs (6 atoms, 800 k-points, spin-polarised): from 24 s (bands at 585 k-points) to 42 s (bands at 586 k-points) on 16 vCPUs (AMD EPYC), summing to 6.0 min.", "BoltzTraP2, band interpolation and Boltzmann transport, 3 runs (6 atoms): from 5 s (10 bands, 168 irreducible k-points) to 7 s (11 bands, 1,171 irreducible k-points) on 4 vCPUs (AMD EPYC), summing to 18 s.", "BoltzTraP2, band interpolation and Boltzmann transport (6 atoms, 11 bands, 3,245 irreducible k-points): 57 s on 32 vCPUs (AMD EPYC).", "Together these used 2.1 vCPU-hours."]}}